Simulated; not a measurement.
{"formula": "Rb2LiSbF6", "space_group": "Fm-3m", "property": "refractive index and optical absorption", "method": {"name": "r²SCAN with spin–orbit coupling, by independent particles, with the shift that would give HSE06's gap without the coupling, and without excitons, local fields or phonons", "program": "dft", "known_error": "In our tests it missed 15 measured gaps of compounds of Tl, Pb or Bi by 0.4 eV on average, mostly too low, and eight refractive indices were 4% too high."}, "notes": ["Each transition is smeared by 0.1 eV, which limits how well an onset is placed.", "The onsets rest on HSE06's gap, which is too narrow in such halides, and leave out excitons, which lower a real edge and so take back part of that error. In our tests on five, that gap lay from 1.5 eV under the measured edge of absorption to 0.3 above it.", "The remaining notes are on the crystal's structure and ground state.", "The gap of a halide in r²SCAN is typically 25 to 35% too narrow, by our tests.", "With spin–orbit coupling a gap in r²SCAN is usually too narrow, so it needn't be nearer the real one than the gap without."], "values": {"refractive_index_at_long_wavelengths": 1.62, "electronic_permittivity": 2.63, "refractive_index_at_589_nm": 1.65, "abbe_number": 33, "onset_of_direct_absorption_at_1_per_μm_eV": 5.61, "onset_above_band_gap_eV": 0.54, "onset_of_direct_absorption_at_10_per_μm_eV": 5.61, "direct_absorption_at_589_nm_per_μm": 0, "efficiency_of_an_ideal_solar_cell_0.5_μm_thick_by_direct_absorption_percent": 0.0}, "structure": {"cell": {"a": 8.576}, "sites": [["Rb", "8c", 0.25, 0.25, 0.25], ["Li", "4a", 0, 0, 0], ["Sb", "4b", 0.5, 0.5, 0.5], ["F", "24e", 0.2435, 0, 0]], "relaxed_in": "r²SCAN", "starting_structure": "a calculated one from the Open Quantum Materials Database"}, "ground_state": {"method": "r²SCAN", "program": "dft", "energy_above_hull_meV_per_atom": 100, "magnetic_order": "none"}, "notes_on_the_results": {"notes": ["Every transition is moved up by 0.85 eV, which without the coupling would make the least direct gap 5.78 eV, as in HSE06. The coupling narrows r²SCAN's least direct gap by 0.18 eV, to 4.75 eV, which the shift makes 5.61 eV. It narrows r²SCAN's band gap by 0.38 eV, and the same change turns the 5.45 eV in HSE06 into 5.07 eV.", "Up to 13 eV, the mean ε₂, smoothed by 0.1 eV, has peaks of 4.7 at 5.7 eV, 5.4 at 6.3 eV and 2.8 at 9.7 eV.", "Without the coupling, by the same functional and shift, absorption would reach 1 per μm at 5.78 eV, which is 0.33 eV above its band gap of 5.45 eV; the index at 589 nm would be 1.64; the Abbe number would be 33.9; a film's efficiency would be 0.0%."]}, "run_times": {"this_property": ["HSE06 single point with band energies, 2 runs (10 atoms, 3×3×3 k-mesh): 5 s (bands at 5 k-points) and 7 s (bands at 1 k-point) on 16 vCPUs (Intel Xeon).", "r²SCAN+SOC single point with band energies (10 atoms, 4×4×4 k-mesh, with a search for the band edges over many further k-points): 5 s on 16 vCPUs (Intel Xeon).", "r²SCAN+SOC single point with independent-particle optics (10 atoms, 5×5×5 k-mesh, 30×30×30 k-mesh for the optics, 146 bands): 4.0 min on 16 vCPUs (Intel Xeon).", "r²SCAN single point with independent-particle optics (10 atoms, 5×5×5 k-mesh, 30×30×30 k-mesh for the optics, 73 bands): 37 s on 16 vCPUs (Intel Xeon).", "r²SCAN single point with independent-particle optics (10 atoms, 5×5×5 k-mesh, 73 bands, k·p interpolation between the k-points): 21 s on 4 vCPUs (Intel Xeon).", "Together these used 79 vCPU-minutes."]}}